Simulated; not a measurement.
{"material": "amorphous Ca₀.₆Al₀.₄O₁.₂ on 4H-SiC", "family": "amorphous insulators on GaN and silicon carbide", "design": {"channel": "4H-SiC", "host": "Ca", "guest": "Al", "share": 0.4, "nitrogen": 0}, "what": "one cell of amorphous Ca₀.₆Al₀.₄O₁.₂", "formula": "Al22Ca33O66", "method": "Quenched from the melt with the learned potential PET-MAD, which also gave the vibrations, and relaxed with its cell in r²SCAN (our DFT code). The gap with vibrations is from one snapshot, so its difference from the gap at rest is noisy. A gap is at Γ. It passes over one filled level for every 20 anions, and up to as many empty ones that are spread over fewer than ten atoms. Our DFT code is version 0.2.0, and VASP is version 6.6.1, in our patched build r10. PET-MAD gives forces in two ways, as the gradient of its energy and by a quicker direct prediction, which needn't agree with it. This cell was quenched with the gradient, and the glasses in the method's own check against measurements with the direct forces. The optical permittivity is from r²SCAN in VASP.", "check_against_measurements": {"summary": "Barriers for holes were compared with 18 photoemission values from three groups, mostly of simple oxides on GaN. A change of insulator within one group's values was 0.63 eV off, against 1.03 eV for predicting no change, but among the metal oxides alone it was hardly better than predicting no change. Barriers for electrons failed the same check (1.6 eV off, no better than no change), and oxynitrides, the interface's own dipole and the other properties are unchecked.", "properties": {"barrier for holes": {"bar": "missed, with an error in a change of 0.63 eV, where 0.5 was allowed and predicting no change gives 1.03", "least_change_taken_as_resolved": "0.65 eV"}}, "failed": {"barrier for electrons": "an error in a change of 1.63 eV, against a bar of 0.50 and 1.60 for predicting no change"}}, "known_limit": "Against 12 measured cases on GaN and SiC, ten of this method's conduction edges were within about 0.8 eV, as often high as low. MgO's was about 3 eV too low, and that of an oxide of Al and Ti 1.5 eV too high. So a change in the barrier for electrons between insulators was no better than predicting none.", "caveats": ["By our own rule, a cell is partly crystallised if its cations' strongest Bragg peak is over half a perfect crystal's. Glassy ones have 0.15 to 0.4 of it, and some lie between.", "The hybrid's gaps of these glasses can miss those of real films by about 2 eV either way. Silica's is 9.9 eV against a measured 8.9 (Afanas'ev and Stesmans, 2000), and MgO's barriers on GaN are 2.3 eV for holes and 0.1 for electrons, against a measured 1.2 and 2.8 (Supardan and colleagues, 2019)."], "quench_ps": 13.8, "partly_crystallised": false, "density_g_cm3": 2.818, "optical_permittivity_zz": 2.868, "gap_ev": {"r2scan": 3.812, "hse06": 4.787, "dielectric_dependent_pbe0": 6.408, "dielectric_dependent_pbe0_with_vibrations": 6.136}, "cations": {"Al": {"anions_around": 4.0, "median_bond_angstrom": 1.77}, "Ca": {"anions_around": 5.697, "median_bond_angstrom": 2.369}}, "largest_force_left_ev_angstrom": 0.042, "structure_from_learned_potential": {"lattice_angstrom": [[12.05, 0.0, 0.0], [0.0, 12.05, 0.0], [0.0, 0.0, 12.05]], "sites_fractional": [["Ca", 0.8318, 0.1757, 0.7135], ["Al", 0.1008, 0.5577, 0.9751], ["Ca", 0.1831, 0.4683, 0.4141], ["Al", 0.3089, 0.8344, 0.4059], ["Ca", 0.1222, 0.3492, 0.0828], ["O", 0.568, 0.2439, 0.9052], ["O", 0.651, 0.2043, 0.4119], ["O", 0.7771, 0.995, 0.2033], ["Ca", 0.4606, 0.8997, 0.006], ["Ca", 0.2711, 0.3995, 0.822], ["O", 0.9948, 0.2228, 0.0571], ["Ca", 0.5581, 0.0933, 0.7405], ["O", 0.822, 0.9473, 0.6785], ["O", 0.9041, 0.1262, 0.5455], ["Ca", 0.0484, 0.6133, 0.7074], ["Al", 0.4669, 0.4813, 0.6043], ["O", 0.0581, 0.715, 0.2563], ["Al", 0.1581, 0.1729, 0.8125], ["O", 0.715, 0.7539, 0.7412], ["Ca", 0.8446, 0.3158, 0.1021], ["O", 0.4777, 0.4432, 0.13], ["O", 0.1045, 0.3334, 0.2812], ["O", 0.1445, 0.6178, 0.5281], ["Ca", 0.5053, 0.2447, 0.08], ["O", 0.7011, 0.1796, 0.0816], ["O", 0.8862, 0.2609, 0.2857], ["Ca", 0.3548, 0.2744, 0.5857], ["O", 0.5543, 0.593, 0.5977], ["Ca", 0.0578, 0.2248, 0.5848], ["O", 0.3101, 0.5395, 0.2693], ["O", 0.5255, 0.3706, 0.5234], ["Ca", 0.9546, 0.8865, 0.214], ["Ca", 0.8066, 0.1103, 0.3555], ["O", 0.2285, 0.5196, 0.0508], ["O", 0.8954, 0.4827, 0.3121], ["O", 0.5188, 0.0677, 0.1605], ["O", 0.1755, 0.0635, 0.537], ["O", 0.3732, 0.9625, 0.4391], ["Al", 0.5933, 0.5289, 0.1688], ["Ca", 0.702, 0.7968, 0.1536], ["O", 0.1151, 0.5004, 0.8419], ["Ca", 0.4896, 0.7005, 0.3129], ["Ca", 0.3603, 0.9965, 0.2369], ["Al", 0.3137, 0.0153, 0.564], ["Ca", 0.1525, 0.8725, 0.9716], ["Ca", 0.9178, 0.6172, 0.1937], ["Al", 0.7887, 0.6253, 0.7427], ["Al", 0.6493, 0.2896, 0.5296], ["Ca", 0.7332, 0.3832, 0.3161], ["O", 0.3707, 0.7288, 0.4832], ["O", 0.4524, 0.0146, 0.8629], ["Ca", 0.7926, 0.5325, 0.9685], ["O", 0.9976, 0.0105, 0.3527], ["Al", 0.8881, 0.4227, 0.5776], ["O", 0.8646, 0.5652, 0.6216], ["O", 0.7169, 0.4605, 0.1302], ["Ca", 0.2197, 0.6958, 0.1858], ["Al", 0.0907, 0.9721, 0.458], ["O", 0.7598, 0.3912, 0.5093], ["O", 0.2962, 0.9444, 0.0714], ["O", 0.5684, 0.668, 0.1417], ["O", 0.4292, 0.4088, 0.7237], ["Al", 0.6611, 0.0399, 0.1239], ["Al", 0.3329, 0.4661, 0.1446], ["O", 0.9045, 0.6484, 0.8337], ["Al", 0.239, 0.2625, 0.2818], ["Al", 0.2546, 0.7832, 0.7455], ["O", 0.1693, 0.8555, 0.4243], ["O", 0.3432, 0.5003, 0.5236], ["O", 0.2059, 0.0371, 0.846], ["O", 0.2958, 0.3049, 0.4058], ["Ca", 0.6097, 0.379, 0.7856], ["O", 0.7535, 0.0883, 0.8652], ["Ca", 0.7007, 0.5781, 0.4909], ["O", 0.1912, 0.2595, 0.927], ["Ca", 0.9331, 0.0712, 0.9683], ["Al", 0.3302, 0.9674, 0.8128], ["O", 0.7391, 0.7565, 0.5195], ["Ca", 0.7471, 0.9008, 0.8701], ["Ca", 0.0302, 0.134, 0.2219], ["O", 0.9289, 0.3394, 0.6869], ["O", 0.9385, 0.8826, 0.9032], ["Al", 0.7195, 0.8499, 0.6307], ["O", 0.5967, 0.5223, 0.3215], ["Al", 0.9392, 0.7412, 0.9423], ["Al", 0.9714, 0.3649, 0.3417], ["O", 0.1136, 0.7818, 0.7577], ["Al", 0.704, 0.2048, 0.9363], ["O", 0.053, 0.9929, 0.0878], ["Al", 0.7379, 0.8299, 0.3931], ["O", 0.2199, 0.1284, 0.2369], ["O", 0.3084, 0.9099, 0.6733], ["O", 0.3432, 0.8071, 0.2687], ["O", 0.8315, 0.7655, 0.3029], ["Ca", 0.2084, 0.1004, 0.0468], ["O", 0.0742, 0.6998, 0.9968], ["O", 0.5912, 0.9199, 0.629], ["Ca", 0.4919, 0.7567, 0.6471], ["O", 0.3166, 0.8294, 0.8691], ["O", 0.7997, 0.3144, 0.9154], ["O", 0.6599, 0.2353, 0.663], ["O", 0.3177, 0.6671, 0.6918], ["Ca", 0.0227, 0.7336, 0.4356], ["O", 0.3019, 0.3225, 0.162], ["O", 0.0046, 0.3859, 0.484], ["O", 0.6477, 0.926, 0.0283], ["Al", 0.287, 0.6327, 0.5544], ["O", 0.7632, 0.9606, 0.458], ["O", 0.6046, 0.8427, 0.339], ["Al", 0.8757, 0.9862, 0.5466], ["O", 0.8393, 0.7136, 0.0455], ["Ca", 0.0183, 0.9365, 0.7362], ["O", 0.9874, 0.479, 0.0338], ["Ca", 0.5629, 0.0095, 0.4612], ["O", 0.7086, 0.528, 0.8098], ["Ca", 0.4408, 0.4222, 0.3628], ["Ca", 0.9811, 0.3445, 0.8629], ["O", 0.2053, 0.2584, 0.7029], ["O", 0.9943, 0.9016, 0.5473], ["O", 0.4172, 0.1064, 0.608], ["O", 0.0141, 0.1426, 0.7967]]}, "structure_after_r2scan": {"lattice_angstrom": [[11.811, 0.122, -0.03], [0.122, 12.036, -0.268], [-0.03, -0.268, 12.327]], "sites_fractional": [["Ca", 0.8318, 0.1827, 0.7201], ["Al", 0.1053, 0.5561, 0.9758], ["Ca", 0.1796, 0.4683, 0.415], ["Al", 0.3062, 0.8335, 0.3991], ["Ca", 0.1218, 0.3508, 0.0876], ["O", 0.5635, 0.2568, 0.9074], ["O", 0.6499, 0.2, 0.4156], ["O", 0.778, 0.9973, 0.2003], ["Ca", 0.4646, 0.917, 0.9952], ["Ca", 0.2775, 0.3927, 0.8279], ["O", 0.0033, 0.2146, 0.065], ["Ca", 0.5596, 0.0955, 0.7358], ["O", 0.8209, 0.9454, 0.6783], ["O", 0.9, 0.1269, 0.5527], ["Ca", 0.0524, 0.6126, 0.7116], ["Al", 0.4651, 0.4844, 0.6047], ["O", 0.0516, 0.7013, 0.2574], ["Al", 0.1569, 0.1721, 0.8154], ["O", 0.7157, 0.753, 0.7373], ["Ca", 0.8474, 0.3124, 0.1021], ["O", 0.4851, 0.4384, 0.1311], ["O", 0.1034, 0.338, 0.2813], ["O", 0.1387, 0.6206, 0.5276], ["Ca", 0.4968, 0.2426, 0.076], ["O", 0.7032, 0.1794, 0.075], ["O", 0.8849, 0.2586, 0.2878], ["Ca", 0.3537, 0.2761, 0.582], ["O", 0.5583, 0.5911, 0.5982], ["Ca", 0.0583, 0.2222, 0.5897], ["O", 0.3118, 0.537, 0.2709], ["O", 0.523, 0.3694, 0.5236], ["Ca", 0.9566, 0.8761, 0.2096], ["Ca", 0.8092, 0.105, 0.3579], ["O", 0.2324, 0.5151, 0.0544], ["O", 0.8902, 0.4837, 0.3306], ["O", 0.5183, 0.0683, 0.1488], ["O", 0.1727, 0.0646, 0.5331], ["O", 0.3706, 0.9602, 0.4374], ["Al", 0.6008, 0.5249, 0.1739], ["Ca", 0.7002, 0.8027, 0.1537], ["O", 0.1221, 0.5013, 0.8427], ["Ca", 0.4899, 0.6999, 0.3078], ["Ca", 0.3625, 0.9925, 0.2324], ["Al", 0.3127, 0.0165, 0.5614], ["Ca", 0.1601, 0.8696, 0.9672], ["Ca", 0.9011, 0.6083, 0.204], ["Al", 0.7875, 0.6226, 0.7481], ["Al", 0.6494, 0.288, 0.5327], ["Ca", 0.7299, 0.3741, 0.3231], ["O", 0.369, 0.7273, 0.4732], ["O", 0.4507, 0.0309, 0.8585], ["Ca", 0.7938, 0.5364, 0.9728], ["O", 0.9957, 0.0076, 0.3505], ["Al", 0.8898, 0.4196, 0.5814], ["O", 0.8635, 0.5629, 0.6278], ["O", 0.7324, 0.4642, 0.1371], ["Ca", 0.2147, 0.6863, 0.1865], ["Al", 0.0862, 0.9705, 0.4565], ["O", 0.7606, 0.3867, 0.5123], ["O", 0.2997, 0.9497, 0.0667], ["O", 0.5785, 0.663, 0.1467], ["O", 0.426, 0.4149, 0.7198], ["Al", 0.6647, 0.0428, 0.118], ["Al", 0.3375, 0.4618, 0.1477], ["O", 0.9049, 0.6471, 0.8396], ["Al", 0.2401, 0.2629, 0.2803], ["Al", 0.2584, 0.7894, 0.7396], ["O", 0.1639, 0.8506, 0.4198], ["O", 0.3419, 0.5028, 0.521], ["O", 0.2008, 0.0359, 0.849], ["O", 0.2972, 0.3049, 0.4035], ["Ca", 0.6056, 0.3842, 0.7876], ["O", 0.7459, 0.0904, 0.859], ["Ca", 0.7067, 0.5755, 0.4918], ["O", 0.1878, 0.2624, 0.9285], ["Ca", 0.931, 0.0686, 0.9711], ["Al", 0.3307, 0.9744, 0.808], ["O", 0.7382, 0.7566, 0.5152], ["Ca", 0.7459, 0.9029, 0.8638], ["Ca", 0.0296, 0.1263, 0.2231], ["O", 0.9312, 0.3424, 0.69], ["O", 0.9362, 0.8808, 0.902], ["Al", 0.7195, 0.8461, 0.6312], ["O", 0.5983, 0.5197, 0.3224], ["Al", 0.9411, 0.7426, 0.9474], ["Al", 0.9697, 0.3631, 0.3482], ["O", 0.1161, 0.7837, 0.7593], ["Al", 0.7005, 0.2091, 0.9347], ["O", 0.0515, 0.985, 0.0874], ["Al", 0.7329, 0.8305, 0.3943], ["O", 0.2208, 0.1281, 0.2341], ["O", 0.3061, 0.9171, 0.67], ["O", 0.3384, 0.8049, 0.2634], ["O", 0.8274, 0.7667, 0.3025], ["Ca", 0.2023, 0.103, 0.0468], ["O", 0.0814, 0.7006, 0.9963], ["O", 0.5898, 0.9203, 0.6297], ["Ca", 0.4914, 0.7595, 0.6325], ["O", 0.3274, 0.8372, 0.8585], ["O", 0.8031, 0.3122, 0.9176], ["O", 0.6571, 0.239, 0.6636], ["O", 0.3231, 0.6746, 0.6797], ["Ca", 0.0156, 0.732, 0.4334], ["O", 0.3051, 0.3189, 0.1632], ["O", 0.0072, 0.3786, 0.4883], ["O", 0.6543, 0.9261, 0.0225], ["Al", 0.2844, 0.638, 0.5467], ["O", 0.7605, 0.962, 0.4589], ["O", 0.598, 0.8477, 0.3403], ["Al", 0.8704, 0.9881, 0.5515], ["O", 0.8469, 0.7173, 0.0537], ["Ca", 0.0162, 0.9366, 0.7372], ["O", 0.99, 0.4782, 0.0289], ["Ca", 0.5601, 0.0136, 0.4664], ["O", 0.7074, 0.5312, 0.817], ["Ca", 0.4406, 0.424, 0.3675], ["Ca", 0.9848, 0.3489, 0.8623], ["O", 0.2088, 0.2507, 0.7089], ["O", 0.9931, 0.9042, 0.5464], ["O", 0.4202, 0.1075, 0.601], ["O", 0.0104, 0.1445, 0.7992]]}, "run_times": ["r²SCAN and HSE06 on the channel's crystal in our DFT code (8 atoms): 8 s on 16 vCPUs (Intel Xeon).", "melt and quench of the insulator on the channel with PET-MAD, 10 runs (290 atoms): 707 to 3,096 s each on 16 vCPUs (AMD EPYC, Intel Xeon).", "r²SCAN relaxation of the stack in our DFT code, 10 runs (386 atoms): 170 to 411 s each on 16 vCPUs (AMD EPYC, Intel Xeon).", "melt, quench and vibrations of the glass with PET-MAD, on its energy's gradient, 6 runs (121 atoms): 2,101 to 5,324 s each on 4 vCPUs (AMD EPYC, Intel Xeon).", "r²SCAN relaxation of the glass in our DFT code, 6 runs (121 atoms): 118 to 195 s each on 16 vCPUs (AMD EPYC, Intel Xeon).", "levels of the glass in our DFT code, once with HSE06 and twice with dielectric-dependent PBE0, 6 runs (121 atoms): 244 to 466 s each on 16 vCPUs (AMD EPYC, Intel Xeon)."]}